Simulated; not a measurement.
{"formula": "Sr2PbO4", "space_group": "Pbam", "property": "electric field gradients and quadrupole couplings", "method": {"name": "r²SCAN", "program": "dft", "known_error": "In our tests on 74 crystals, 83 quadrupole couplings of various elements lay typically 10% from the measured ones, and within 25% four times in five, though small ones can be far off."}, "notes": ["The gradients are for atoms at rest. Vzz is the tensor's principal value of largest size. A coupling is the size of eQVzz/h, for the isotope's tabulated quadrupole moment Q (Stone, IAEA, INDC(NDS)-0833, 2021). A site's number counts its element's sites in the structure's order.", "Spin–orbit coupling is left out, which can move the gradients at and beside Pb. In our tests it moved some heavy elements' by next to nothing, and Bi's in Bi₂Se₃ by over half.", "We haven't compared a gradient at Pb with measurement, so the known error doesn't cover it.", "The remaining notes are on the crystal's structure and ground state.", "The gap in r²SCAN is typically 20 to 30% too narrow, by our tests."], "caution": "Some of these results are doubtful; see the notes after them.", "structure": {"cell": {"a": 6.168, "b": 10.132, "c": 3.512}, "sites": [["Sr", "4g", 0.0742, 0.3191, 0], ["Pb", "2b", 0, 0, 0.5], ["O", "4g", 0.2247, 0.0508, 0], ["O", "4h", 0.1329, 0.8072, 0.5]], "relaxed_in": "r²SCAN", "starting_structure": "a measured one from the Crystallography Open Database"}, "values": {"sites": {"Sr": {"Vzz_1e21_V_per_m2": -6.78, "asymmetry": 0.18, "isotope": "87Sr", "quadrupole_coupling_size_MHz": 50.0, "highest_NQR_line_MHz": 8.31}, "Pb": {"Vzz_1e21_V_per_m2": -30.1, "asymmetry": 0.7}, "O1": {"Vzz_1e21_V_per_m2": 6.57, "asymmetry": 0.91, "Vzz_axis": "along c", "isotope": "17O", "quadrupole_coupling_size_MHz": 4.07, "highest_NQR_line_MHz": 1.09}, "O2": {"Vzz_1e21_V_per_m2": 9.99, "asymmetry": 0.11, "Vzz_axis": "towards a neighbouring Pb", "isotope": "17O", "quadrupole_coupling_size_MHz": 6.18, "highest_NQR_line_MHz": 1.85}}}, "ground_state": {"method": "r²SCAN", "program": "dft", "energy_above_hull_meV_per_atom": 0, "magnetic_order": "none"}, "notes_on_the_results": {"notes": ["By Löwdin's projections, O1's p orbital along the axis of Vzz holds 1.55 electrons, and the two across it 1.71 each on average; O2's p orbital along the axis of Vzz holds 1.49 electrons, and the two across it 1.74 each on average. These counts move charge from anions to cations, so they compare only between sites with like neighbours, and to about 0.03 electron. In our tests such counts followed large changes of a gradient, but not always those of about 10%.", "Where the asymmetry is near 1, Vzz's sign and axis say little.", "The remaining notes are on the crystal's structure and ground state.", "Learned potentials relaxed some other structures of this formula and put them higher, and DFT didn't calculate them, so one may still be lower."]}, "run_times": {"this_property": ["r²SCAN single point with electric field gradients (14 atoms, 180 k-points): 12 s on 4 vCPUs (AMD EPYC).", "r²SCAN single point (14 atoms, 180 k-points): 21 s on 4 vCPUs (AMD EPYC).", "Together these used 2.2 vCPU-minutes."]}}